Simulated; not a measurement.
{"formula": "CeAgSb2", "space_group": "P4/nmm", "property": "relaxed structure and formation energy", "method": {"name": "r²SCAN+rVV10", "program": "dft", "known_error": "On compounds with a large volume per atom in our tests, it missed measured formation enthalpies by 0.06 eV per atom and volumes by 1.7% on average."}, "notes": ["A learned potential took the relaxation's first steps, and DFT finished it. No distortion of lower symmetry was looked for, except any that an order of spins or orbitals brings, so the crystal may be unstable against one.", "The values with spin–orbit coupling rest on a further run, with no atom moved and the spins started along c. All the others leave it out.", "The hull is built from a list of measured and predicted phases of these elements, in the same method. Most of those were relaxed by a learned potential and then loosely by DFT, which in a few left the potential's cell as it was.", "In our tests the cohesive energies of 22 transition metals missed by 0.4 eV per atom on average, and a compound carries its elements' errors in proportion.", "The states at the Fermi level are averaged over about 0.1 eV.", "A label such as Sb1 counts that element's sites, in the structure's order.", "The formation energy is relative to fcc Ce, fcc Ag and rhombohedral Sb.", "Our list of phases has no other structure of this formula, so none was compared.", "r²SCAN leaves the 4f electron of trivalent Ce at the Fermi level, which can make an insulator a metal. A partly filled 4f shell has several states in r²SCAN, and a calculation can end in one that is up to 0.1 eV per atom above the lowest.", "r²SCAN+rVV10 can give a metal moments that are too large, or that the real one lacks, and can choose the wrong order.", "The moment on Ce is the spin alone, without the orbital moment, which opposes the spin and is usually larger."], "caution": "Some of these results are doubtful; see the notes after them.", "values": {"formation_energy_eV_per_atom": -0.785, "energy_above_hull_meV_per_atom": 0, "cohesive_energy_eV_per_atom": 4.06, "band_gap_eV": 0.0, "states_at_fermi_level_per_eV_per_atom": 0.59, "unenhanced_sommerfeld_coefficient_mJ_per_K2_per_mol_of_atoms": 1.39, "density_g_per_cm3": 7.98, "volume_Å3_per_atom": 25.56, "magnetic_order": "antiferromagnetic", "kind_of_order_is_decided_in_this_method": false, "net_moment_μB_per_formula_unit": 0.0, "formation_energy_with_spin_orbit_eV_per_atom": -0.786, "band_gap_with_spin_orbit_eV": 0.0, "states_at_fermi_level_with_spin_orbit_per_eV_per_atom": 0.59, "dimensions_of_bonding": 3, "is_polar": false, "nearest_neighbours_Å": {"Ag–Sb": 2.87, "Sb–Sb": 3.08, "Ce–Sb": 3.23}, "neighbours": {"Ce": "8 Sb (4 at 3.23 and 4 at 3.35 Å) and 4 Ag at 3.58 Å [distorted cuboctahedron]", "Ag": "4 Sb at 2.87 Å, 4 Ag at 3.08 Å and 4 Ce at 3.58 Å", "Sb1": "4 Sb at 3.08 Å and 4 Ce at 3.35 Å", "Sb2": "4 Ag at 2.87 Å and 4 Ce at 3.23 Å"}, "lowest_mixture_of_other_formulas": [{"formula": "CeSb2", "space_group": "Cmce", "share_of_atoms": 0.75, "formation_energy_eV_per_atom": -0.947, "structure_is_from": "the Materials Project"}, {"formula": "Ag", "share_of_atoms": 0.25}], "energy_above_that_mixture_meV_per_atom": -74}, "measured": ["Measured at an unlisted temperature: a = 4.364 Å and c = 10.722 Å (Sologub et al., Journal of Solid State Chemistry, 1995; COD 1509191). The relaxed volume is 0.1% larger. In the measured cell, the relaxed fractional coordinates put every atom within 0.02 Å of its measured place.", "The measured magnetic order is ferromagnetic, at 2 K, by magnetisation and specific heat, on a single crystal (Nikitin et al., arXiv:2103.15137, 2021).", "The measured net moment is about 0.4 μB per formula unit, in a field along c, at 2 K, by SQUID magnetometry, on a single crystal (Jobiliong et al., arXiv:cond-mat/0505362, 2005). In Ce the orbital moment opposes the spin and is often the larger, so the measured moment can't be compared with a calculated spin, and any nearness of the two is chance.", "The measured Curie temperature is 9.6 K, by specific heat, on a single crystal (Nikitin et al., arXiv:2103.15137, 2021).", "The measured direction of the moments is along c, at 2 K, by magnetisation, on a single crystal (Nikitin et al., arXiv:2103.15137, 2021).", "The measured top of the magnon band is about 3 meV, at 1.7 K, by inelastic neutron scattering, on two co-aligned single crystals (Nikitin et al., arXiv:2103.15137, 2021).", "The measured effective moment of the f ion is 2.51 μB, along c, up to 300 K, from a Curie–Weiss fit, on a single crystal (Jobiliong et al., arXiv:cond-mat/0505362, 2005).", "The measured effective moment of the f ion is 2.48 μB, in the basal plane, up to 300 K, from a Curie–Weiss fit, on a single crystal (Jobiliong et al., arXiv:cond-mat/0505362, 2005).", "The measured Sommerfeld coefficient is 65 mJ/K² per mole of formula units, on a single crystal (quoted by Jobiliong et al., arXiv:cond-mat/0505362, 2005).", "A real order can be non-collinear, or repeat over a longer distance than any of the few arrangements that are calculated.", "A measured moment includes the orbital part, which a calculation without spin–orbit coupling leaves out.", "Measured: Sommerfeld coefficient 16.2 mJ/(K² mol of atoms) (on a single crystal).", "Measured: saturation moment per atom 0.1 μB (tetragonal ZrCuSi2 type, single crystal, 2 K, SQUID magnetometry).", "Measured: volume 25.53 Å³/atom (diffraction)."], "structure": {"origin_choice": 2, "cell": {"a": 4.359, "c": 10.762}, "sites": [["Ce", "2c", 0.25, 0.25, 0.2634], ["Ag", "2a", 0.75, 0.25, 0], ["Sb", "2b", 0.75, 0.25, 0.5], ["Sb", "2c", 0.25, 0.25, 0.8263]], "relaxed_in": "r²SCAN+rVV10", "before_relaxation": {"source": "a measured one from the Crystallography Open Database", "space_group": "P4/nmm", "origin_choice": 2, "cell": {"a": 4.364, "c": 10.722}, "sites": [["Ce", "2c", 0.25, 0.25, 0.2621], ["Ag", "2a", 0.75, 0.25, 0], ["Sb", "2b", 0.75, 0.25, 0.5], ["Sb", "2c", 0.25, 0.25, 0.8264]]}}, "notes_on_the_results": {"notes": ["The relaxed crystal is itself among the listed phases, one from the Materials Project, and the Materials Project or the COD lists a sample in its space group.", "The magnetic order is undecided, since the states that were compared may fill their orbitals differently."]}, "run_times": {"relaxation_and_ground_state": ["r²SCAN+rVV10 single point, 4 runs (8 atoms): from 19 s (256 k-points, light settings) to 1.8 min (256 k-points, spin-polarised, light settings) on 4 vCPUs (AMD EPYC), summing to 3.5 min.", "r²SCAN+rVV10 single point, 6 runs (spin-polarised): from 33 s (16 atoms, 128 k-points, light settings) to 84 s (16 atoms, 216 k-points) on 16 vCPUs (AMD EPYC), summing to 5.2 min.", "r²SCAN+rVV10 relaxation, 3 runs (spin-polarised): from 68 s (8 atoms, 196 k-points, 5 steps) to 3.6 min (16 atoms, 100 k-points, 5 steps) on 16 vCPUs (AMD EPYC), summing to 7.6 min.", "r²SCAN+rVV10 single point with band energies (16 atoms, 216 k-points, bands at 130 k-points, spin-polarised): 2.4 min on 16 vCPUs (AMD EPYC).", "r²SCAN+rVV10 single point with density of states (16 atoms, 75 k-points, 600-point k-mesh for the density of states, spin-polarised): 1.9 min on 16 vCPUs (AMD EPYC).", "r²SCAN+rVV10+SOC single point with density of states (16 atoms, 75 k-points, 600-point k-mesh for the density of states): 24 min on 16 vCPUs (AMD EPYC).", "Together these used 11 vCPU-hours."]}}